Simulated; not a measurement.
{"formula": "Au6ZnGa", "space_group": "P-1", "property": "relaxed structure and formation energy", "method": {"name": "r²SCAN", "program": "dft", "known_error": "On alloys and other crystals with few anions or none in our tests, it missed measured formation enthalpies by 0.05 eV per atom and volumes by 1.5% on average. Its competing phases and elements may have used any of our builds. Put on one zero, their energies agreed within 0.13 meV per atom in nine of ten, but about one magnetic run in fifty ended in another state."}, "notes": ["A learned potential took the relaxation's first steps, and DFT finished it. No distortion of lower symmetry was looked for, except any that an order of spins or orbitals brings, so the crystal may be unstable against one.", "The values with spin–orbit coupling rest on a further run, with no atom moved. All the others leave it out.", "The hull is built from a list of measured and predicted phases of these elements, in the same method. Most of those were relaxed by a learned potential and then loosely by DFT, which in a few left the potential's cell as it was.", "In our tests the cohesive energies of 22 transition metals missed by 0.4 eV per atom on average, and a compound carries its elements' errors in proportion.", "The states at the Fermi level are averaged over about 0.1 eV.", "A label such as Au1 counts that element's sites, in the structure's order.", "The formation energy is relative to fcc Au, hcp Zn and α-Ga.", "Our list of phases has no other structure of this formula, so none was compared."], "values": {"formation_energy_eV_per_atom": -0.061, "energy_above_hull_meV_per_atom": 72, "cohesive_energy_eV_per_atom": 3.17, "band_gap_eV": 0.0, "states_at_fermi_level_per_eV_per_atom": 0.27, "unenhanced_sommerfeld_coefficient_mJ_per_K2_per_mol_of_atoms": 0.63, "density_g_per_cm3": 15.32, "volume_Å3_per_atom": 17.84, "magnetic_order": "none", "formation_energy_with_spin_orbit_eV_per_atom": -0.064, "band_gap_with_spin_orbit_eV": 0.0, "states_at_fermi_level_with_spin_orbit_per_eV_per_atom": 0.27, "dimensions_of_bonding": 3, "is_polar": false, "nearest_neighbours_Å": {"Au–Ga": 2.58, "Au–Zn": 2.6}, "neighbours": {"Au1": "1 Zn at 2.60 Å, 1 Ga at 2.62 Å and 8 Au at 2.72 to 3.31 Å", "Au2": "1 Ga at 2.58 Å, 1 Zn at 2.62 Å and 8 Au at 2.73 to 3.23 Å", "Au3": "1 Ga at 2.63 Å, 1 Zn at 2.63 Å and 8 Au at 2.70 to 3.31 Å", "Zn": "6 Au (2 at 2.60, 2 at 2.62 and 2 at 2.63 Å)", "Ga": "6 Au (2 at 2.58, 2 at 2.62 and 2 at 2.63 Å)"}, "lowest_mixture_of_other_formulas": [{"formula": "Au3Zn", "space_group": "Cmce", "share_of_atoms": 0.5, "formation_energy_eV_per_atom": -0.149, "structure_is_from": "the Materials Project"}, {"formula": "Au3Ga2", "space_group": "Pnma", "share_of_atoms": 0.312, "formation_energy_eV_per_atom": -0.187, "structure_is_from": "Alexandria"}, {"formula": "Au", "share_of_atoms": 0.188}], "energy_above_that_mixture_meV_per_atom": 72}, "structure": {"cell": {"a": 5.452, "b": 5.407, "c": 5.409, "alpha": 72.94, "beta": 71.85, "gamma": 75.77}, "sites": [["Au", "2i", 0.026, 0.748, 0.4844], ["Au", "2i", 0.2487, 0.5218, 0.9854], ["Au", "2i", 0.4979, 0.0038, 0.7498], ["Zn", "1a", 0, 0, 0], ["Ga", "1h", 0.5, 0.5, 0.5]], "relaxed_in": "r²SCAN", "before_relaxation": {"source": "a calculated one from the Alexandria database", "space_group": "P-1", "cell": {"a": 5.397, "b": 5.403, "c": 5.448, "alpha": 76.55, "beta": 75.21, "gamma": 76.4}, "sites": [["Au", "2i", 0.0133, 0.7504, 0.4857], ["Au", "2i", 0.2509, 0.5074, 0.9886], ["Au", "2i", 0.4922, 0.0124, 0.7496], ["Zn", "1a", 0, 0, 0], ["Ga", "1h", 0.5, 0.5, 0.5]]}}, "notes_on_the_results": {"notes": ["No lower state came from starting with parallel spins."]}, "run_times": {"relaxation_and_ground_state": ["The learned potential PET-MAD, first guess at the structure, which DFT may not use (8 atoms): 15 s on 4 vCPUs (AMD EPYC).", "r²SCAN single point, 2 runs (8 atoms): 26 s (252 k-points, light settings) and 30 s (80 k-points, spin-polarised) on 4 vCPUs (Intel Xeon).", "r²SCAN single point, 2 runs (8 atoms, 252 k-points, spin-polarised, light settings): 12 to 15 s each on 16 vCPUs (Intel Xeon).", "r²SCAN relaxation, 2 runs (8 atoms): 31 s (288 k-points, 9 steps) and 50 s (704 k-points, 12 steps) on 16 vCPUs.", "r²SCAN single point with band energies (8 atoms, 324 k-points, bands at 790 k-points): 31 s on 16 vCPUs (Intel Xeon).", "r²SCAN single point with density of states (8 atoms, 150 k-points, 1,200-point k-mesh for the density of states): 12 s on 16 vCPUs (Intel Xeon).", "r²SCAN+SOC single point with density of states (8 atoms, 150 k-points, 1,200-point k-mesh for the density of states): 86 s on 16 vCPUs (Intel Xeon).", "Together these used 68 vCPU-minutes."]}}